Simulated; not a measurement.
{"material": "amorphous Ge₂₀Se₇₁S₉", "family": "selector and phase-change alloys", "design": {"base": "Se", "second": "Ge", "second_percent": 20, "third": "S", "third_percent": 9, "fourth": null, "fourth_percent": 0}, "nominal_atomic_percent": {"Ge": 20.0, "S": 9.0, "Se": 71.0}, "method": "One cell of this glass, which learned potentials quenched from the melt and DFT then relaxed. One cell's values scatter about the glass's. The melts were cooled under a load, which was chosen to bring six trial glasses near their measured densities. So fast a quench leaves more disorder than a real glass has, and the composition may really crystallise or unmix. VASP then calculated the cells in r²SCAN+rVV10 at one k-point, without spin. A cell counts as relaxed if no force is over 0.15 eV/Å. A learned potential proposes how the ions follow a strain or a field, and directions in which it slides are pinned. That can leave one cell's modulus a fifth too high. The moduli are Voigt's averages, an upper bound. Neighbours are counted within 0.4 Å of the sum of their covalent radii but not across four-membered rings, and their means are over the atoms. The mean bond length averages each kind of bond's median. The formation energy is from the elements' crystals and molecules, whose runs had their own cutoff and k-meshes, with no correction. The electrons' responses are plain r²SCAN's. The spectrum is of independent electrons on a finer mesh, with the empty bands raised by HSE06's shift. Tauc's line is fitted where α is 100,000 to 400,000 per cm. The index is at 1550 nm, from that spectrum alone. The index leaves out the defects' absorption, below the Tauc gap or under 0.25 eV in r²SCAN. A nearly gapless cell's index can be a fifth from the others'.", "check_against_measurements": {"summary": "Against measurements on chalcogenide films and glasses, this method's mean error, and its root-mean-square error in a change, were: density 3% low and 4% (32 cases, and 1 with no value); Young's modulus 14% low and 20% (32 cases); index 7% high and 11% (18 cases); dielectric constant κ 4% high and 24% (8 cases, and 2 with no value); Tauc gap 22% low and 29% (27 cases). Over amorphous materials of all sorts, they were 1% high and 2% for 50 bond lengths, and 1% high and 13% for 53 coordination numbers. Between like materials the Tauc gap did no better than predicting no change. There were too few cases to judge dielectric constant κ. No formation energy or thermal conductivity was compared.", "properties": {"density": {"bar": "met", "least_change_taken_as_resolved": "10%"}, "Young's modulus": {"bar": "missed, with an error in a change of 20%, against a bar of 13% and 44% for predicting no change", "least_change_taken_as_resolved": "22%"}, "refractive index": {"bar": "missed, with an error in a change of 11%, against a bar of 3.5% and 22% for predicting no change", "least_change_taken_as_resolved": "13%"}, "mean bond length": {"bar": "missed, with an error in a change of 2.7% among films, against a bar of 2% and 22% for predicting no change", "least_change_taken_as_resolved": "4%"}, "mean coordination number": {"bar": "missed, with an error in a change of 13% (15% among films), against a bar of 10% and 69% for predicting no change", "least_change_taken_as_resolved": "17%"}}, "failed": {"Tauc gap, between like materials": "an error in a change of 29%, against a bar of 9% and 24% for predicting no change"}}, "atoms_in_the_cell": {"Ge": 20, "S": 9, "Se": 71}, "density_g_per_cm3": 4.085, "youngs_modulus_gpa": 12.556, "mean_coordination": 2.4, "mean_bond_length_angstrom": 2.353, "formation_energy_ev_per_atom": -0.1, "static_dielectric_constant": 7.794, "refractive_index": 2.467, "tauc_gap_ev": 1.834, "bulk_modulus_gpa": 12.368, "shear_modulus_gpa": 4.717, "electronic_dielectric_constant": 6.108, "hse06_gap_between_levels_at_gamma_ev": 1.934, "failures": [], "structure_from_the_learned_potential": {"cubic_cell_side_angstrom": 14.424, "positions_angstrom": {"Ge": [[8.5, 12.072, 13.235], [3.793, 3.355, 5.821], [13.62, 0.409, 12.705], [4.943, 12.015, 8.23], [10.489, 8.369, 8.755], [10.637, 0.637, 7.95], [10.277, 13.128, 5.644], [6.723, 5.062, 6.026], [0.824, 1.65, 5.941], [11.888, 4.845, 2.197], [2.371, 11.613, 6.703], [2.231, 8.992, 0.031], [13.883, 3.338, 3.821], [3.807, 8.02, 11.296], [8.847, 6.687, 2.857], [4.272, 2.773, 0.255], [4.634, 4.636, 12.311], [10.957, 12.961, 11.751], [13.15, 7.214, 7.633], [4.42, 5.592, 8.713]], "S": [[5.949, 2.965, 6.046], [14.052, 12.899, 1.269], [1.582, 8.132, 6.182], [11.656, 3.25, 3.743], [3.025, 4.464, 13.872], [2.96, 1.434, 6.566], [9.863, 0.895, 5.848], [3.466, 7.562, 9.155], [3.145, 5.178, 6.935]], "Se": [[13.848, 0.593, 0.679], [7.954, 6.983, 0.662], [0.654, 1.84, 11.453], [3.274, 4.173, 3.62], [5.74, 6.5, 4.385], [12.314, 8.365, 11.602], [2.345, 11.313, 13.908], [5.058, 3.113, 2.471], [0.124, 3.914, 6.013], [9.175, 8.859, 0.015], [4.382, 10.323, 11.438], [10.786, 11.849, 13.881], [7.598, 14.072, 14.141], [9.82, 4.638, 10.494], [6.502, 13.797, 8.07], [8.984, 4.556, 5.475], [8.682, 9.414, 7.648], [14.28, 4.954, 2.154], [7.83, 1.101, 2.942], [5.46, 13.753, 11.663], [1.767, 7.73, 12.472], [10.996, 6.262, 7.716], [4.29, 8.313, 1.044], [5.575, 0.718, 9.741], [9.978, 8.543, 11.054], [4.436, 9.951, 2.687], [0.294, 6.051, 8.999], [5.633, 6.777, 12.179], [1.696, 12.219, 1.572], [12.716, 1.619, 8.517], [1.128, 12.671, 4.983], [11.355, 0.838, 12.148], [7.248, 10.134, 13.76], [5.955, 10.397, 9.706], [7.634, 7.91, 4.508], [11.2, 7.031, 2.884], [8.495, 4.359, 3.186], [5.612, 11.809, 1.634], [14.285, 12.605, 12.127], [6.513, 14.119, 4.336], [9.848, 9.911, 5.628], [14.394, 4.046, 11.994], [8.326, 3.351, 9.189], [12.26, 7.599, 13.785], [13.091, 4.798, 10.252], [13.544, 11.302, 4.925], [11.98, 12.684, 3.968], [12.756, 12.266, 10.388], [0.511, 8.518, 1.603], [12.576, 9.41, 8.393], [10.809, 12.674, 7.898], [13.121, 9.493, 0.523], [6.709, 6.032, 8.212], [4.597, 11.11, 6.058], [6.13, 3.032, 13.21], [9.166, 14.263, 1.555], [3.342, 0.415, 12.123], [3.304, 0.606, 14.423], [9.336, 3.542, 14.064], [9.019, 1.16, 9.612], [8.876, 5.275, 12.532], [11.606, 3.945, 0.013], [1.317, 9.745, 7.673], [3.821, 3.87, 10.22], [8.822, 12.391, 10.896], [8.463, 11.709, 4.943], [14.006, 0.101, 7.253], [2.76, 12.826, 8.712], [14.015, 7.527, 5.421], [0.576, 1.278, 3.61], [4.733, 13.544, 2.901]]}}, "structure_relaxed_by_dft": {"cubic_cell_side_angstrom": 14.402, "positions_angstrom": {"Ge": [[8.455, 12.11, 13.31], [3.807, 3.318, 5.787], [13.656, 0.415, 12.612], [4.979, 11.918, 8.279], [10.376, 8.494, 8.745], [10.672, 0.664, 7.901], [10.288, 13.142, 5.593], [6.752, 5.062, 5.968], [0.873, 1.556, 5.897], [11.934, 4.893, 2.158], [2.383, 11.537, 6.754], [2.231, 8.944, 0.019], [13.91, 3.263, 3.749], [3.754, 7.949, 11.26], [8.879, 6.714, 2.843], [4.263, 2.821, 0.291], [4.665, 4.605, 12.27], [10.924, 12.972, 11.785], [13.015, 7.24, 7.575], [4.428, 5.544, 8.671]], "S": [[5.974, 2.958, 6.013], [14.001, 12.914, 1.183], [1.506, 8.06, 6.289], [11.675, 3.215, 3.614], [3.006, 4.453, 13.784], [3.028, 1.35, 6.485], [9.915, 0.952, 5.798], [3.438, 7.504, 9.111], [3.079, 5.076, 6.959]], "Se": [[13.89, 0.636, 0.595], [7.962, 6.966, 0.652], [0.732, 1.852, 11.38], [3.25, 4.233, 3.632], [5.764, 6.509, 4.344], [12.184, 8.198, 11.565], [2.42, 11.284, 13.913], [5.101, 3.388, 2.441], [0.136, 3.813, 5.973], [9.15, 8.851, 14.341], [4.253, 10.262, 11.422], [10.751, 11.885, 13.933], [7.534, 14.093, 14.262], [9.705, 4.728, 10.395], [6.591, 13.679, 8.251], [9.022, 4.537, 5.431], [8.59, 9.509, 7.559], [14.339, 4.939, 2.134], [7.695, 1.157, 3.046], [5.426, 13.571, 11.897], [1.722, 7.659, 12.452], [10.852, 6.328, 7.743], [4.304, 8.26, 1.007], [5.596, 0.543, 9.936], [9.856, 8.677, 11.044], [4.484, 9.891, 2.659], [0.214, 6.129, 8.947], [5.646, 6.756, 12.091], [1.644, 12.195, 1.541], [12.782, 1.57, 8.513], [1.252, 12.542, 4.922], [11.394, 0.882, 12.115], [7.196, 10.147, 13.753], [5.991, 10.399, 9.867], [7.651, 7.935, 4.496], [11.243, 7.068, 2.912], [8.557, 4.371, 3.142], [5.661, 11.792, 1.668], [14.244, 12.542, 12.135], [6.444, 14.081, 4.417], [9.831, 9.921, 5.56], [14.251, 4.011, 11.895], [8.282, 3.37, 9.075], [12.171, 7.638, 13.8], [12.99, 4.749, 10.118], [13.598, 11.259, 4.816], [12.011, 12.679, 3.937], [12.682, 12.179, 10.42], [0.485, 8.544, 1.584], [12.485, 9.454, 8.286], [10.825, 12.669, 7.839], [13.102, 9.577, 0.503], [6.695, 6.064, 8.146], [4.588, 10.959, 6.117], [6.13, 3.003, 13.231], [9.126, 14.357, 1.685], [3.322, 0.326, 12.291], [3.323, 0.635, 0.185], [9.389, 3.535, 13.977], [9.004, 1.18, 9.518], [8.772, 5.244, 12.466], [11.631, 4.085, 14.335], [1.264, 9.709, 7.741], [3.895, 3.799, 10.177], [8.738, 12.508, 10.974], [8.474, 11.741, 4.844], [14.064, 0.032, 7.275], [2.81, 12.764, 8.762], [13.943, 7.564, 5.384], [0.611, 1.181, 3.557], [4.675, 13.452, 3.012]]}}, "run_times": ["melt and quench on a learned NEP in LAMMPS, and an anneal on PET-MAD-S 1.6, 6 runs (100 atoms): 1,086 to 1,399 s each on 4 vCPUs (AMD EPYC).", "r²SCAN+rVV10 relaxation in VASP, 6 runs (100 atoms): 404 to 1,556 s each on 16 vCPUs (AMD EPYC).", "r²SCAN response to a field in VASP, 4 runs (100 atoms): 1,116 to 2,607 s each on 16 vCPUs (AMD EPYC, Intel Xeon).", "r²SCAN+rVV10 force constants in VASP, 4 runs (100 atoms): 572 to 783 s each on 16 vCPUs (AMD EPYC, Intel Xeon).", "r²SCAN+rVV10 elastic constants in VASP, 6 runs (100 atoms): 791 to 1,414 s each on 16 vCPUs (AMD EPYC, Intel Xeon).", "HSE06 levels in VASP, 4 runs (100 atoms): 159 to 232 s each on 16 vCPUs (AMD EPYC, Intel Xeon).", "r²SCAN optical spectrum in VASP, 4 runs (100 atoms): 421 to 996 s each on 16 vCPUs (AMD EPYC, Intel Xeon)."]}